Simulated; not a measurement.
{"formula": "Bi4PdO7", "space_group": "C2/m", "property": "band gap under pressure", "method": {"name": "r²SCAN, from cells of slightly less and more volume with the shape and atoms relaxed, at 0 K", "program": "dft", "known_error": "In our tests of r²SCAN on nine mostly stiff crystals without moments, the gap's dE/d ln V was on average 1.0 eV from the measured one and its dE/dP 7 meV per GPa, though a soft crystal's error per GPa can be many times that."}, "notes": ["The slopes leave out spin–orbit coupling, which can change them."], "caution": "Some of these results are doubtful; see the notes after them.", "values": {"gap_slope_with_pressure_meV_per_GPa": -10.1, "gap_slope_with_log_volume_eV": 1.08, "least_direct_gap_slope_with_log_volume_eV": 0.17, "hydrostatic_bulk_modulus_GPa": 107}, "structure": {"cell": {"a": 13.112, "b": 4.003, "c": 9.144, "beta": 132.5}, "sites": [["Bi", "4i", 0.247, 0, 0.8342], ["Bi", "4i", 0.421, 0, 0.6198], ["Pd", "2a", 0, 0, 0], ["O", "2b", 0, 0.5, 0], ["O", "4i", 0.0663, 0, 0.8527], ["O", "4i", 0.2034, 0, 0.5627], ["O", "4i", 0.3672, 0, 0.3132]], "relaxed_in": "r²SCAN", "starting_structure": "a calculated one from the Open Quantum Materials Database"}, "ground_state": {"method": "r²SCAN", "program": "dft", "energy_above_hull_meV_per_atom": 100, "band_gap_eV": 0.22, "band_gap_with_spin_orbit_eV": 0.17, "magnetic_order": "none"}, "notes_on_the_results": {"notes": ["With 1% less and more volume (steps of 0.01 in ln V), and the shape and atoms relaxed, the pressure changes by +1.16 and −0.97 GPa, which is a bulk modulus of 107 GPa. Each 1% of volume changes a by 0.21%, b by 0.13% and c by 0.44%, and the angles too.", "The r²SCAN gap changes by −11 meV when squeezed and by +10 meV when stretched, so dE/d ln V is 1.08 eV and dE/dP is −10.1 meV per GPa.", "The least direct gap changes by 0 meV when squeezed and by +3 meV when stretched, so its dE/d ln V is 0.17 eV and its dE/dP is −1.6 meV per GPa. The two sides differ, so that slope is rough.", "Its elastic constants didn't settle whether the structure is mechanically stable, and these results are for it with its symmetry kept.", "A slope of under 1 eV in the volume is within the method's error, so even its sign is unsure.", "The remaining notes are on the crystal's structure and ground state.", "In r²SCAN, a gap as narrow as this crystal's is often half the real one, or less."]}, "run_times": {"this_property": ["r²SCAN relaxation in a fixed cell, 9 runs (12 atoms, 225 k-points): from 10 s (3 steps) to 39 s (6 steps) on 16 vCPUs, summing to 3.5 min.", "r²SCAN single point with band energies, 3 runs (12 atoms, 144 k-points): from 14 s (bands at 183 k-points) to 14 s (bands at 184 k-points) on 16 vCPUs, summing to 42 s.", "Together these used 68 vCPU-minutes."]}}